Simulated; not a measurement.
{"material": "amorphous Ge₄₈Sb₂₂S₃₀", "family": "selector and phase-change alloys", "design": {"base": "Ge", "second": "S", "second_percent": 30, "third": "Sb", "third_percent": 22, "fourth": null, "fourth_percent": 0}, "nominal_atomic_percent": {"Ge": 48.0, "S": 30.0, "Sb": 22.0}, "method": "One cell of this glass, which learned potentials quenched from the melt and DFT then relaxed. One cell's values scatter about the glass's. The melts were cooled under a load, which was chosen to bring six trial glasses near their measured densities. So fast a quench leaves more disorder than a real glass has, and the composition may really crystallise or unmix. VASP then calculated the cells in r²SCAN+rVV10 at one k-point, without spin. A cell counts as relaxed if no force is over 0.15 eV/Å. A learned potential proposes how the ions follow a strain or a field, and directions in which it slides are pinned. That can leave one cell's modulus a fifth too high. The moduli are Voigt's averages, an upper bound. Neighbours are counted within 0.4 Å of the sum of their covalent radii but not across four-membered rings, and their means are over the atoms. The mean bond length averages each kind of bond's median. The formation energy is from the elements' crystals and molecules, whose runs had their own cutoff and k-meshes, with no correction. The electrons' responses are plain r²SCAN's. The spectrum is of independent electrons on a finer mesh, with the empty bands raised by HSE06's shift. Tauc's line is fitted where α is 100,000 to 400,000 per cm. The index is at 1550 nm, from that spectrum alone. The index leaves out the defects' absorption, below the Tauc gap or under 0.25 eV in r²SCAN. A nearly gapless cell's index can be a fifth from the others'.", "check_against_measurements": {"summary": "Against measurements on chalcogenide films and glasses, this method's mean error, and its root-mean-square error in a change, were: density 3% low and 4% (32 cases, and 1 with no value); Young's modulus 14% low and 20% (32 cases); index 7% high and 11% (18 cases); dielectric constant κ 4% high and 24% (8 cases, and 2 with no value); Tauc gap 22% low and 29% (27 cases). Over amorphous materials of all sorts, they were 1% high and 2% for 50 bond lengths, and 1% high and 13% for 53 coordination numbers. Between like materials the Tauc gap did no better than predicting no change. There were too few cases to judge dielectric constant κ. No formation energy or thermal conductivity was compared.", "properties": {"density": {"bar": "met", "least_change_taken_as_resolved": "10%"}, "Young's modulus": {"bar": "missed, with an error in a change of 20%, against a bar of 13% and 44% for predicting no change", "least_change_taken_as_resolved": "22%"}, "refractive index": {"bar": "missed, with an error in a change of 11%, against a bar of 3.5% and 22% for predicting no change", "least_change_taken_as_resolved": "13%"}, "mean bond length": {"bar": "missed, with an error in a change of 2.7% among films, against a bar of 2% and 22% for predicting no change", "least_change_taken_as_resolved": "4%"}, "mean coordination number": {"bar": "missed, with an error in a change of 13% (15% among films), against a bar of 10% and 69% for predicting no change", "least_change_taken_as_resolved": "17%"}}, "failed": {"Tauc gap, between like materials": "an error in a change of 29%, against a bar of 9% and 24% for predicting no change"}}, "atoms_in_the_cell": {"Ge": 48, "S": 30, "Sb": 22}, "density_g_per_cm3": 4.734, "youngs_modulus_gpa": 50.576, "mean_coordination": 3.2, "mean_bond_length_angstrom": 2.518, "formation_energy_ev_per_atom": -0.037, "bulk_modulus_gpa": 34.444, "shear_modulus_gpa": 20.146, "failures": [], "structure_from_the_learned_potential": {"cubic_cell_side_angstrom": 13.689, "positions_angstrom": {"Ge": [[3.591, 3.682, 6.048], [4.46, 11.386, 13.013], [9.662, 11.686, 10.393], [2.433, 10.026, 7.809], [7.486, 5.584, 8.249], [11.198, 7.408, 13.514], [2.07, 0.387, 8.252], [8.495, 9.142, 1.502], [10.151, 4.671, 10.422], [12.971, 1.267, 11.327], [5.832, 7.727, 12.939], [8.053, 1.135, 3.337], [9.388, 10.395, 6.944], [4.059, 5.337, 12.321], [7.867, 5.505, 1.639], [10.189, 11.183, 12.813], [11.364, 3.113, 13.288], [4.151, 0.118, 6.856], [8.054, 13.268, 9.363], [10.921, 2.747, 2.043], [12.639, 4.668, 9.689], [0.638, 2.408, 7.595], [5.268, 2.269, 7.178], [2.772, 8.889, 5.622], [8.777, 6.242, 6.232], [13.154, 5.831, 3.224], [12.964, 11.085, 9.652], [10.217, 0.019, 3.831], [8.093, 11.534, 1.885], [8.749, 8.557, 5.352], [0.872, 11.929, 7.934], [1.859, 4.62, 7.589], [12.548, 11.463, 0.267], [11.96, 3.827, 4.083], [0.736, 8.092, 0.971], [2.034, 12.068, 1.688], [3.941, 0.389, 4.402], [0.489, 8.392, 12.133], [10.188, 8.405, 3.232], [2.172, 7.87, 10.418], [2.536, 11.655, 11.479], [3.621, 9.886, 10.062], [11.879, 8.909, 8.872], [5.056, 13.561, 0.34], [5.093, 1.141, 10.847], [10.694, 4.707, 6.098], [1.275, 6.803, 6.224], [0.258, 10.842, 11.901]], "S": [[12.182, 7.686, 11.329], [8.64, 12.59, 13.686], [1.615, 5.497, 4.041], [11.606, 0.617, 2.174], [10.739, 1.286, 12.159], [0.923, 8.345, 8.48], [2.551, 12.348, 4.053], [12.237, 5.492, 7.505], [9.4, 9.747, 9.174], [8.634, 2.713, 1.835], [6.626, 7.818, 1.506], [8.83, 6.41, 9.913], [11.648, 10.244, 6.595], [6.498, 8.54, 5.55], [13.421, 5.951, 1.005], [12.33, 9.248, 1.08], [5.974, 12.823, 10.115], [9.745, 11.55, 3.487], [9.168, 9.056, 13.012], [2.956, 0.426, 0.899], [11.434, 12.764, 9.572], [6.05, 1.504, 12.869], [3.831, 10.539, 1.289], [12.526, 2.356, 9.056], [3.595, 7.362, 13.246], [13.412, 3.292, 12.484], [6.314, 5.563, 12.378], [3.173, 3.781, 13.62], [9.948, 4.779, 12.683], [9.958, 6.199, 2.503]], "Sb": [[13.366, 11.81, 5.545], [3.45, 5.613, 9.651], [7.984, 12.695, 6.703], [6.09, 13.105, 2.792], [0.821, 9.64, 3.915], [5.365, 11.456, 7.22], [4.735, 5.983, 5.482], [5.374, 7.274, 8.053], [4.622, 4.086, 1.923], [3.492, 6.643, 2.814], [13.451, 1.797, 5.072], [4.891, 10.288, 4.601], [7.213, 5.131, 4.407], [7.332, 2.51, 5.501], [6.086, 9.965, 11.356], [6.066, 3.326, 9.488], [12.599, 7.774, 4.933], [11.258, 0.278, 6.259], [2.432, 0.599, 10.923], [9.615, 2.505, 7.181], [2.739, 2.644, 3.693], [8.724, 2.23, 9.951]]}}, "structure_relaxed_by_dft": {"cubic_cell_side_angstrom": 13.572, "positions_angstrom": {"Ge": [[3.641, 3.847, 5.961], [4.654, 10.989, 13.037], [9.528, 11.77, 10.273], [2.4, 9.679, 7.685], [7.562, 5.654, 8.306], [11.023, 7.526, 13.408], [2.128, 0.205, 8.189], [8.307, 9.053, 1.4], [10.132, 4.37, 10.437], [12.907, 1.064, 11.211], [5.866, 7.461, 12.5], [7.897, 1.201, 3.282], [9.278, 10.464, 6.843], [3.996, 5.003, 12.172], [7.865, 5.211, 1.715], [10.049, 11.301, 12.698], [11.398, 3.052, 13.246], [4.229, 0.128, 6.879], [8.013, 13.516, 9.386], [10.938, 2.696, 2.069], [12.682, 4.519, 9.892], [0.778, 2.239, 7.591], [5.269, 2.353, 7.107], [2.873, 8.607, 5.506], [8.72, 6.33, 6.216], [13.176, 5.765, 2.994], [12.874, 10.949, 9.491], [10.048, 0.072, 3.813], [7.948, 11.419, 1.949], [8.62, 8.611, 5.266], [0.908, 11.651, 7.724], [1.901, 4.454, 7.627], [12.446, 11.572, 0.151], [11.977, 3.851, 4.038], [0.715, 8.158, 0.9], [1.808, 11.914, 1.764], [3.835, 0.416, 4.45], [0.454, 8.417, 11.981], [10.022, 8.221, 3.163], [2.299, 7.64, 10.555], [2.667, 11.515, 11.54], [3.472, 9.761, 9.956], [11.733, 8.786, 8.82], [4.766, 13.337, 0.364], [4.941, 1.311, 10.828], [10.679, 4.829, 5.96], [0.484, 6.414, 6.69], [0.304, 10.85, 11.729]], "S": [[12.035, 7.636, 11.196], [8.431, 12.598, 0.109], [1.659, 5.383, 3.845], [11.526, 0.544, 2.182], [10.689, 1.189, 12.179], [0.806, 8.039, 8.386], [2.384, 12.305, 4.17], [12.041, 5.605, 7.663], [9.285, 9.794, 9.066], [8.636, 2.686, 1.709], [6.415, 7.788, 1.149], [8.986, 6.268, 9.951], [11.477, 10.104, 6.375], [6.634, 8.754, 4.202], [13.309, 5.989, 0.788], [12.184, 9.377, 1.036], [5.932, 12.955, 10.084], [9.655, 11.45, 3.501], [9.082, 9.153, 12.812], [2.678, 0.379, 0.979], [11.397, 12.679, 9.416], [5.75, 1.545, 12.955], [3.57, 10.378, 1.393], [12.55, 2.276, 9.036], [3.579, 7.203, 12.751], [13.416, 3.173, 12.336], [6.254, 5.188, 12.289], [3.006, 3.699, 0.091], [10.038, 4.738, 12.708], [9.934, 6.016, 2.546]], "Sb": [[13.237, 11.699, 5.363], [3.636, 5.478, 9.491], [7.932, 12.798, 6.712], [5.907, 13.004, 2.821], [0.853, 9.469, 3.887], [5.466, 11.322, 7.254], [4.645, 6.296, 5.369], [5.623, 7.471, 8.316], [4.706, 3.826, 1.893], [3.584, 6.425, 2.646], [13.397, 1.756, 5.065], [4.733, 10.42, 4.602], [7.152, 5.201, 4.421], [7.396, 2.598, 5.49], [6.066, 9.315, 10.524], [6.11, 3.428, 9.38], [12.347, 7.718, 4.614], [11.049, 0.477, 6.265], [2.4, 0.517, 10.852], [9.606, 2.755, 7.257], [2.686, 2.695, 3.68], [8.4, 2.258, 10.831]]}}, "run_times": ["melt and quench on a learned NEP in LAMMPS, and an anneal on PET-MAD-S 1.6, 6 runs (100 atoms): 1,201 to 1,251 s each on 4 vCPUs (AMD EPYC).", "r²SCAN+rVV10 relaxation in VASP, 6 runs (100 atoms): 545 to 1,559 s each on 16 vCPUs (AMD EPYC, Intel Xeon).", "r²SCAN response to a field in VASP, with no result, 2 runs: 74 to 104 s each on 16 vCPUs (AMD EPYC).", "r²SCAN+rVV10 elastic constants in VASP, 6 runs (100 atoms): 788 to 1,449 s each on 16 vCPUs (AMD EPYC).", "HSE06 levels in VASP, 4 runs (100 atoms): 137 to 240 s each on 16 vCPUs (AMD EPYC, Intel Xeon).", "r²SCAN optical spectrum in VASP, 4 runs (100 atoms): 371 to 783 s each on 16 vCPUs (AMD EPYC, Intel Xeon).", "r²SCAN response to a field in VASP, 2 runs (100 atoms): 3,045 to 3,440 s each on 16 vCPUs (AMD EPYC).", "r²SCAN+rVV10 force constants in VASP, 2 runs (100 atoms): 365 to 615 s each on 16 vCPUs (AMD EPYC, Intel Xeon)."]}